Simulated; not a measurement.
{"formula": "Sr5Sn2As6", "space_group": "Pbam", "property": "orbital make-up of the electronic states", "method": {"name": "r²SCAN+rVV10, with Löwdin's projections of the states", "program": "our DFT code", "known_error": "In our tests on 61 crystals, our DFT code and VASP agreed within 0.05 eV on a centre and 1 point on a share nine times in ten, but another choice of orbitals often changes a share by 10 to 60% of itself, and typically moves a centre by 0.1 eV, or by 0.3 for an early metal's d and 0.7 for a metal's p."}, "notes": ["Our DFT code projects the states on free atoms' orbitals, made orthogonal by Löwdin's method, and our own script averages over energy, so counts and shares are approximate.", "A shell's centre is the mean energy of the middle 80% of its filled states, over all its element's atoms, and its marks are the means around their 10% and 90% points. Its count includes its share of the bonds, so a formally empty shell has one too.", "Energies are from the valence-band top, and states are counted down to −17 eV. A shell may have gaps between its marks, so its centre is a mean and needn't be a level. Weight in a distant band can pull a mark far out, and the centre too.", "The shares of the highest filled and the lowest empty state are means over any states that are degenerate with them. Those within 0.3 eV can differ, since a flatter band nearby can outweigh that state.", "The rest of the states lies in shells that aren't named, such as most elements' outer s, or in no orbital, as between the atoms. Most metals' empty p shells aren't projected on, so their neighbours' counts and shares take in part of that weight.", "The empty d shell of Sr is projected on for the shares, and not for the counts.", "The d shell of Sr is wide enough to take in part of the neighbours' states, so its weight in the filled states can be too high.", "These states are calculated without spin–orbit coupling, which would split Sn 5p."], "caution": "The crystal's structure or ground state is in some doubt; see the notes after the results.", "structure": {"cell": {"a": 12.466, "b": 14.123, "c": 4.248}, "sites": [["Sr", "2a", 0, 0, 0], ["Sr", "4g", 0.1213, 0.2417, 0], ["Sr", "4g", 0.1293, 0.5681, 0], ["Sn", "4h", 0.2143, 0.8955, 0.5], ["As", "4g", 0.1315, 0.8039, 0], ["As", "4h", 0.0768, 0.397, 0.5], ["As", "4h", 0.1702, 0.0774, 0.5]], "relaxed_in": "r²SCAN+rVV10", "starting_structure": "a measured one from the Crystallography Open Database"}, "values": {"filled_shells": {"Sn 5s": {"electrons_per_atom": 1.3, "centre_eV": -8.11, "lower_mark_eV": -11.6, "upper_mark_eV": -6.0}, "Sn 5p": {"electrons_per_atom": 2.4, "centre_eV": null, "lower_mark_eV": null, "upper_mark_eV": -2.1}, "As 4s": {"electrons_per_atom": 1.7, "centre_eV": -10.09, "lower_mark_eV": -11.4, "upper_mark_eV": -6.2}, "As 4p": {"electrons_per_atom": 4.4, "centre_eV": -1.9, "lower_mark_eV": -4.1, "upper_mark_eV": -0.6}}, "shares_within_0.3_eV_of_the_valence_band_top_percent": {"As 4p": 84, "Sr 4d": 11, "As 4s": 1, "Sn 5p": 1, "the rest": 3}, "shares_within_0.3_eV_of_the_conduction_band_bottom_percent": {"As 4p": 34, "Sr 4d": 21, "Sn 5s": 18, "Sn 5p": 13, "As 4s": 8, "the rest": 6}, "shares_of_the_highest_filled_state_percent": {"As 4p": 92, "Sr 4d": 6, "the rest": 2}, "shares_of_the_lowest_empty_state_percent": {"As 4p": 32, "Sr 4d": 22, "Sn 5s": 18, "As 4s": 12, "Sn 5p": 7, "the rest": 9}}, "ground_state": {"method": "r²SCAN+rVV10", "program": "our DFT code", "energy_above_hull_meV_per_atom": 0, "magnetic_order": "none"}, "notes_on_the_results": {"notes": ["Part of Sn 5p lies far down, among the s bands, which pull its lower mark down to −10.4 eV, and can pull its centre too, which comes out at −4.32 eV, so neither is given as a value.", "The remaining notes are on the crystal's structure and ground state.", "In r²SCAN+rVV10, a gap as narrow as this crystal's is often half the real one, or less."]}, "run_times": {"this_property": ["Our DFT code, r²SCAN+rVV10 single point with density of states, 2 runs (26 atoms, 63 k-points, 260-point k-mesh for the density of states): 90 s each on 16 vCPUs (AMD EPYC).", "Of these, the runs added for the analysis of the shells (methods run: r²SCAN+rVV10) used 24 vCPU-minutes.", "Of these, the runs added for the analysis of the band edges (methods run: r²SCAN+rVV10) used 24 vCPU-minutes.", "A calculation may also rest on runs that weren't added for it."]}}